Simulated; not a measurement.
{"formula": "Ge2SeS", "space_group": "Pmc2_1", "property": "point defect", "of": {"defect": "N on S's site"}, "method": {"name": "HSE06 supercell at one k-point, with the atoms held where r²SCAN+rVV10 left them after a search in PBEsol, and corrected for its size", "program": "VASP 6.6.1, with our DFT code for the band gap and the permittivities, our DFT code for the step to the valence-band top, and pydefect 0.10.1 for the correction", "known_error": "Only two deep acceptors' levels were checked, which were 0.06 and 0.13 eV deeper than measured; it binds localised holes less deeply than our study in r²SCAN, by up to 2 eV in the widest gaps. Any check of this hybrid's levels against measurement, here or in the notes, used r²SCAN's step from the supercell's highest filled level to the valence-band top. None was repeated with the hybrid's own step, which is used here. That step is calculated in our DFT code, and is taken to be the same in VASP."}, "notes": ["Charges from +1 to −1 were calculated, in a supercell of 48 atoms whose images lie 9.7 Å apart. There, at one mean-value k-point, away from Γ, VASP relaxed seven defect structures with PBEsol, and then, with r²SCAN+rVV10, the best at each charge that the defect held. A relaxation stops, often at its first step in the second functional, once it is predicted to gain under 4 meV more in the first or 8 meV in the second, and that gain is counted. One that runs out of steps may have up to 50 meV left. The size correction (after Kumagai and Oba) uses a static permittivity of 17 to 22 by axis.", "Only the nearest neighbours are listed, so longer bonds may be left out.", "The remaining notes are on the crystal's structure and ground state.", "The gap in r²SCAN+rVV10 is typically 20 to 30% too narrow, by our tests."], "caution": "Some of these results are doubtful; see the notes after them.", "values": {"host_band_gap_eV": 1.55, "stable_charges": [0, -1], "further_charges_may_be_stable": true, "transition_levels": [{"charges": "0/-1", "above_valence_band_eV": null, "below_conduction_band_eV": null}]}, "structure": {"cell": {"a": 3.703, "b": 4.499, "c": 10.748}, "sites": [["Ge", "2a", 0, 0.1086, 0], ["Ge", "2b", 0.5, 0.3558, 0.2485], ["Se", "2a", 0, 0.2617, 0.7685], ["S", "2b", 0.5, 0.2392, 0.4682]], "relaxed_in": "r²SCAN+rVV10", "starting_structure": "a calculated one from the Materials Project"}, "ground_state": {"method": "r²SCAN+rVV10", "program": "our DFT code", "energy_above_hull_meV_per_atom": 31, "magnetic_order": "none"}, "notes_on_the_results": {"notes": ["VASP then ran HSE06 on four of the defect's structures and on the perfect cell, with the atoms held. Those are the states that were stable in r²SCAN or might become so, and the hybrid hasn't tested any other charge. The valence-band top is the perfect cell's highest level, moved by HSE06's own step from its k-point to the true top, and the gap of 1.6 eV is HSE06's by our DFT code. The step from the perfect cell's highest filled level to the valence-band top is 0.27 eV, by two HSE06 runs in our DFT code on r²SCAN+rVV10's structures: the perfect supercell at its one k-point, and the crystal's own cell on a k-mesh. Having only one k-point shifts that level, usually downwards through the exact exchange, and counting the step from it cancels that error.", "As the Fermi level rises through the gap, the defect's charge goes from 0 to −1. (0/−1) isn't settled: at a charge of 0, the study in r²SCAN, with self-interaction taken out, traps its hole, and the hybrid binds it less than that study does, and by under 0.6 eV if at all, on a structure from that study. It isn't known whether the defect can turn positive.", "At a charge of −1, it has 3 Ge at 1.94 Å, where S had 3 Ge at 2.42 to 2.45 Å, and lies 0.4 Å off the site.", "With self-interaction taken out, the study in r²SCAN traps a hole 0.31 eV from the valence-band top, at a charge of 0. Methods can differ by half an eV or more on such a carrier, even on one structure.", "These further numbers aren't settled. A state at a charge of 0 isn't counted, since a carrier is bound less than in r²SCAN with its self-interaction taken out. If it is counted, then by HSE06's own states, at +1, 0 and −1, (0/−1) lies 0.21 eV above the valence-band top.", "No starting structure put a second hole into the first one's distortion, so a state with two may lie lower than any here, which would deepen its level or add one."]}, "run_times": {"this_property": ["Our DFT code, r²SCAN single point, 2 runs (8 atoms): 10 s (60 k-points) and 10 s (210 k-points) on 4 vCPUs (Intel Xeon 6975P-C).", "Our DFT code, r²SCAN single point with band energies, 5 runs (8 atoms): from 6 s (60 k-points, bands at 10 k-points) to 17 s (60 k-points, bands at 84 k-points) on 4 vCPUs, summing to 50 s.", "Our DFT code, HSE06 single point with band energies (8 atoms, 96 k-points, bands at 4 k-points): 69 s on 16 vCPUs (AMD EPYC).", "Our DFT code, r²SCAN DFPT Γ-point phonons, permittivity and Born charges with their ground state (8 atoms, 120 k-points, 360-point k-mesh for the density and further k-points of its own for the field's response): 1.8 min on 16 vCPUs (AMD EPYC).", "pydefect, finite-size charge corrections, 13 runs: 2 to 6 s each on 4 vCPUs (AMD EPYC), summing to 41 s.", "Our DFT code, HSE06 single point of the perfect supercell for the step to the valence-band top (48 atoms, 1 k-point): 33 s on 16 vCPUs (Intel Xeon).", "Our DFT code, HSE06 single point with band edges for the step to the valence-band top (8 atoms, 126 k-points): 11 s on 16 vCPUs (Intel Xeon).", "Its runs, timed or not, include those on the perfect crystal, and the semilocal search for the defect's structures."]}}